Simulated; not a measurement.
{"formula": "Na2O2", "space_group": "P-62m", "property": "relaxed structure and ground state", "method": {"name": "vdW-DF2", "program": "VASP 6.6.1", "in_general": "The crystal is relaxed with density functional theory in VASP, a plane-wave PAW code, using vdW-DF2, a nonlocal van der Waals functional, with spin. DFT starts from a learned potential's guess (PET-MAD or PET-OMat) where that lies near the starting structure, and from the starting structure too where the guess goes far. A few collinear magnetic orders are tried wherever a moment survives, and the relaxation keeps the starting symmetry unless such an order lowers it. All this is at 0 K, for perfectly ordered crystals, without zero-point energy, spin–orbit coupling or a Hubbard U. VASP gives the energies, forces and stresses, and our own optimiser moves the atoms and the cell, with the stress corrected for the finite cutoff."}, "notes": ["Its formula, as written here, counts as 2 formula units."], "structure": {"cell": {"a": 6.266, "c": 4.533}, "sites": [["Na", "3f", 0.3013, 0, 0], ["Na", "3g", 0.6354, 0, 0.5], ["O", "2e", 0, 0, 0.3242], ["O", "4h", "1/3", "2/3", 0.1783]], "relaxed_in": "vdW-DF2", "starting_structure": "a measured one from the Crystallography Open Database", "before_relaxation": {"space_group": "P-62m", "cell": {"a": 6.22, "c": 4.47}, "sites": [["Na", "3f", 0.276, 0, 0], ["Na", "3g", 0.634, 0, 0.5], ["O", "2e", 0, 0, 0.333], ["O", "4h", "1/3", "2/3", 0.167]]}}, "values": {"volume_Å3_per_atom": 12.85, "density_g_per_cm3": 2.52, "formation_energy_eV_per_atom": -1.38, "band_gap_eV": 1.54, "least_direct_gap_eV": 1.95, "magnetic_order": "none"}, "measured": ["Measured at an unlisted temperature: a = 6.220 Å and c = 4.470 Å (Tallman et al., Journal of the American Chemical Society 79, 2979, 1957; COD 4124685). The relaxed volume is 2.9% larger. In the measured cell, the relaxed fractional coordinates put every atom within 0.16 Å of its measured place. One O atom's nearest O in the measured crystal lies at 1.49 Å, and in the relaxed one those two lie 1.62 Å apart. Either the calculation or the measurement may be at fault, since published coordinates are often much less sure than the cell."], "notes_on_the_results": {"notes": ["Relaxed Na₂O₂ (its formula unit is taken as NaO): space group P-62m, 12 atoms in the primitive cell, 12.85 Å³ per atom, 2.52 g/cm³", "Neighbours: Na1 has 6 O (4 at 2.34 and 2 at 2.39 Å). Na2 has 6 O (2 at 2.42 and 4 at 2.47 Å). O1 has 1 O at 1.59 Å and 6 Na (3 at 2.39 and 3 at 2.42 Å). O2 has 1 O at 1.62 Å and 6 Na (3 at 2.34 and 3 at 2.47 Å). The shortest Na–Na distance is 3.09 Å.", "DFT ends in this structure both from the starting structure and from a learned potential's guess.", "Formation energy: −1.380 eV per atom, from bcc Na (space group Im-3m) and O₂ molecules.", "Magnetism: no moments survive from a start with parallel spins.", "Band gap (vdW-DF2): 1.54 eV, indirect, from Γ to A. The least direct gap is 1.95 eV, at A."]}, "run_times": {"this_calculation": ["VASP, vdW-DF2 single point, 3 runs (12 atoms): from 26 s (36 k-points, spin-polarised, light settings) to 45 s (175 k-points) on 16 vCPUs (AMD EPYC), summing to 1.7 min.", "The learned potential PET-OMat, finite-difference Hessian to precondition DFT's relaxation, 2 runs (12 atoms): 8 to 14 s each on 4 vCPUs (Intel Xeon).", "VASP, vdW-DF2 relaxation, 2 runs (12 atoms, 36 k-points): 79 s (4 steps) and 96 s (5 steps) on 16 vCPUs (AMD EPYC).", "VASP, vdW-DF2 single point with band energies (12 atoms, 80 k-points, bands at 89 k-points): 82 s on 16 vCPUs (AMD EPYC).", "Together these used 97 vCPU-minutes."]}}